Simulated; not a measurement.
{"formula": "SrCuNpO5", "space_group": "P-1", "property": "band gap", "method": {"name": "HSE06, without phonons or spin–orbit coupling", "program": "dft", "known_error": "We have no test on such magnets, and in our tests on four magnetic dioxides of actinides HSE06 missed the measured gap by 0.3 eV on average."}, "notes": ["The least direct gap is taken within one spin.", "Excitations within a partly filled d shell can absorb light far below this gap.", "Spin–orbit coupling, which is left out, splits a partly filled f shell, and may change this gap markedly.", "Coordinates of k are in the reciprocal axes of the conventional cell.", "The remaining notes are on the crystal's structure and ground state.", "A partly filled 5f shell has several states in r²SCAN, and a calculation can end in one that is up to 0.1 eV per atom above the lowest, with another gap and another ranking of the magnetic orders. An order of the 5f electrons can distort a crystal far more here than it really does: in our tests it strained a cubic one by 3.5%.", "The ground state's moments on neptunium are the spins alone, without the orbital moments that spin–orbit coupling brings. The real moments on neptunium, and their order, may be quite different, or they may vanish.", "r²SCAN puts the filled 5f levels of neptunium too high and the empty ones too low, so the real gap may be much wider than r²SCAN's, as it was by 1.5 to 2 eV in our tests of three dioxides.", "r²SCAN can choose the wrong magnetic order, or give one to a crystal that really has none."], "caution": "The crystal's structure or ground state is in some doubt; see the notes after the results.", "structure": {"cell": {"a": 5.815, "b": 6.238, "c": 7.761, "alpha": 109.72, "beta": 94.61, "gamma": 111.81}, "sites": [["Sr", "2i", 0.3552, 0.6913, 0.1889], ["Cu", "2i", 0.2381, 0.6362, 0.6736], ["Np", "1a", 0, 0, 0], ["Np", "1b", 0, 0, 0.5], ["O", "2i", 0.0774, 0.6802, 0.8747], ["O", "2i", 0.1434, 0.9846, 0.2642], ["O", "2i", 0.2624, 0.8727, 0.5779], ["O", "2i", 0.2851, 0.3525, 0.6428], ["O", "2i", 0.3283, 0.2344, 0.0149]], "relaxed_in": "r²SCAN", "starting_structure": "a calculated one from the Alexandria database"}, "values": {"band_gap_eV": 2.74, "gap_type": "between opposite spins", "valence_top_at": "Γ", "conduction_bottom_at": "zone-boundary point k = (0, 0.5, 0)", "least_direct_gap_eV": 2.86, "least_direct_gap_at": "zone-boundary point k = (0.5, −0.5, 0)", "band_gap_with_spin_orbit_eV": null}, "ground_state": {"method": "r²SCAN", "program": "dft", "energy_above_hull_meV_per_atom": 98, "band_gap_eV": 0.64, "band_gap_with_spin_orbit_eV": 0.56, "magnetic_order": "ferrimagnetic"}, "notes_on_the_results": {"notes": ["The valence top is in the spin of the positive moments, and the conduction bottom in the other.", "HSE06 with spin–orbit coupling isn't set up here for magnets. The change that the coupling makes in r²SCAN would leave a gap of 2.67 eV, but what it does to this partly filled shell there needn't hold in HSE06.", "The remaining notes are on the crystal's structure and ground state.", "The crystal's relaxation moved far from the starting structure.", "The crystal's relaxation began in space group C2/c with 16 atoms in the primitive cell, and didn't keep that symmetry.", "Against the structure on which the magnetic orders were first compared, the lowest one's relaxation strains the crystal by up to 9.0% and shifts atoms by up to 0.58 Å."]}, "run_times": {"this_property": ["HSE06 single point with band energies, 2 runs (16 atoms, 36 k-points, bands at 7 k-points, spin-polarised): 8.8 to 13 min each on 16 vCPUs (Intel Xeon).", "PBEsol+U single point, 2 runs (16 atoms, 18 k-points, spin-polarised): 26 to 45 s each on 4 vCPUs (Intel Xeon).", "PBEsol+U search for the lowest filling of the orbitals (16 atoms, 18 k-points, spin-polarised, light settings): 60 s on 4 vCPUs (Intel Xeon).", "Together these used 5.8 vCPU-hours."]}}